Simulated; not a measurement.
{"formula": "Pd", "space_group": "P6_3/mmc", "property": "relaxed structure and formation energy", "method": {"name": "r²SCAN", "program": "dft", "known_error": "On elements in our tests, it missed measured volumes by 1.5% on average. Its competing phases and elements may have used one too. Put on one zero, their energies agreed within 0.13 meV per atom in nine of ten, but about one magnetic run in fifty ended in another state."}, "notes": ["A learned potential took the relaxation's first steps, and DFT finished it. No distortion of lower symmetry was looked for, except any that an order of spins or orbitals brings, so the crystal may be unstable against one.", "The hull is built from a list of measured and predicted phases of these elements, in the same method. Most of those were relaxed by a learned potential and then loosely by DFT, which in a few left the potential's cell as it was.", "In our tests the cohesive energies of 22 transition metals missed by 0.4 eV per atom on average, and a compound carries its elements' errors in proportion.", "The states at the Fermi level are averaged over about 0.1 eV.", "A label such as Pd1 counts that element's sites, in the structure's order.", "The relaxed crystal is itself among the listed phases, one from the Materials Project."], "caution": "Some of these results are doubtful; see the notes after them.", "values": {"formation_energy_eV_per_atom": 0.014, "energy_above_hull_meV_per_atom": 14, "cohesive_energy_eV_per_atom": 4.09, "band_gap_eV": 0.0, "states_at_fermi_level_per_eV_per_atom": 1.31, "unenhanced_sommerfeld_coefficient_mJ_per_K2_per_mol_of_atoms": 3.08, "density_g_per_cm3": 11.78, "volume_Å3_per_atom": 15.0, "magnetic_order": "ferromagnetic", "kind_of_order_is_decided_in_this_method": true, "net_moment_μB_per_formula_unit": 0.43, "dimensions_of_bonding": 3, "is_polar": false, "nearest_neighbours_Å": {"Pd–Pd": 2.76}, "neighbours": {"Pd1": "12 Pd (6 at 2.76 and 6 at 2.78 Å) [cuboctahedron]", "Pd2": "12 Pd (6 at 2.76 and 6 at 2.78 Å) [anticuboctahedron]"}}, "measured": ["Measured on Pd (Fm-3m): Sommerfeld coefficient 9.9 mJ/(K²·mol of atoms) (low-temperature heat capacity).", "Measured on Pd (Fm-3m): Sommerfeld coefficient 9.4 mJ/(K²·mol of atoms).", "Measured on Pd (Fm-3m): Sommerfeld coefficient 9.42 mJ/(K²·mol of atoms) (low-temperature calorimetry).", "Measured on Pd (Fm-3m): band gap 0 eV (a metal, no gap).", "Measured on Pd (Fm-3m): cohesive energy 381 kJ/mol (sublimation enthalpy).", "Measured on Pd (fcc, Fm-3m): cohesive energy 376 kJ/mol.", "Measured on Pd (Fm-3m): cohesive energy 3.89 eV per atom (0 K).", "Measured on Pd (cubic, Fm-3m): density 11.97 g/cm³ (273.15 K).", "Measured on Pd (Fm-3m): density 12 g/cm³ (at STP).", "Measured on Pd (Fm-3m): density 12.02 g/cm³ (at STP).", "Measured on Pd (Fm-3m): volume 14.71 Å³/atom (diffraction).", "Measured on Pd (Fm-3m): volume 14.75 Å³/atom (diffraction)."], "structure": {"cell": {"a": 2.76, "c": 9.095}, "sites": [["Pd", "2a", 0, 0, 0], ["Pd", "2c", "1/3", "2/3", 0.25]], "relaxed_in": "r²SCAN", "before_relaxation": {"source": "a calculated one from the Open Quantum Materials Database", "space_group": "P6_3/mmc", "cell": {"a": 2.78, "c": 9.075}, "sites": [["Pd", "2a", 0, 0, 0], ["Pd", "2c", "1/3", "2/3", 0.25]]}}, "notes_on_the_results": {"notes": ["The formation energy is relative to fcc Pd (ferromagnetic in r²SCAN, unlike the real metal; the moments lower it by about 10 meV per atom).", "Another structure of this formula, a measured one (COD 9008478) in space group Fm-3m, lies 14 meV per atom below the crystal. That structure has a formation energy of 0.000 eV per atom and 15.0 Å³ per atom, and is listed with 1 atom in its primitive cell. On its own mesh of k-points, that structure's gap is zero in r²SCAN.", "DFT often gives a metal weak moments that the real one lacks, so this one's may not be real."]}, "run_times": {"relaxation_and_ground_state": ["The learned potential PET-MAD, first guess at the structure, which DFT may not use (4 atoms): 11 s on 4 vCPUs (AMD EPYC).", "r²SCAN single point, 7 runs: from 5 s (4 atoms, 676 k-points, light settings) to 28 s (8 atoms, 392 k-points, spin-polarised, light settings) on 4 vCPUs (AMD EPYC), summing to 88 s.", "r²SCAN relaxation (4 atoms, 784 k-points, spin-polarised, 6 steps): 15 s on 4 vCPUs (AMD EPYC).", "r²SCAN relaxation, 2 runs (4 atoms, 4,608 k-points): 11 s (6 steps) and 13 s (spin-polarised, 4 steps) on 16 vCPUs (AMD EPYC).", "r²SCAN single point, 2 runs (4 atoms, 676 k-points, spin-polarised, light settings): 21 to 63 s each on 4 vCPUs (AMD EPYC).", "r²SCAN single point with band energies (4 atoms, 4,608 k-points, bands at 305 k-points, spin-polarised): 13 s on 16 vCPUs (AMD EPYC).", "Together these used 23 vCPU-minutes."]}}